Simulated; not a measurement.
{"formula": "Ti6MnIn2", "space_group": "P-62m", "property": "electric field gradients and quadrupole couplings", "method": {"name": "r²SCAN", "program": "dft", "known_error": "In our tests on 74 crystals, none a known magnet or with a U, 83 quadrupole couplings lay typically 10% from the measured ones, but small ones can be far off, and in four salts with nearly degenerate d orbitals Fe's Mössbauer splittings were mostly 1.6 to 3 times too large."}, "notes": ["The gradients are for atoms at rest. Vzz is the tensor's principal value of largest size. A coupling is the size of eQVzz/h, for the isotope's tabulated quadrupole moment Q (Stone, IAEA, INDC(NDS)-0833, 2021). A site's number counts its element's sites in the structure's order.", "Spin–orbit coupling is left out, which can move the gradients at and beside In. In our tests it moved some heavy elements' by next to nothing, and Bi's in Bi₂Se₃ by over half.", "The remaining notes are on the crystal's structure and ground state.", "A non-collinear magnetic order, of which none was calculated, may be lower.", "r²SCAN can give a metal moments that are too large, or that the real one lacks, and can choose the wrong order."], "caution": "Some of these results are doubtful; see the notes after them.", "structure": {"cell": {"a": 7.715, "c": 3.139}, "sites": [["Ti", "3f", 0.3573, 0, 0], ["Ti", "3g", 0.7477, 0, 0.5], ["Mn", "1a", 0, 0, 0], ["In", "2d", "1/3", "2/3", 0.5]], "relaxed_in": "r²SCAN", "starting_structure": "a guess, made by putting other elements into a known structure and scaling its cell"}, "values": {"sites": {"Ti1": {"Vzz_1e21_V_per_m2": 3.41, "asymmetry": 0.8, "isotope": "49Ti", "quadrupole_coupling_size_MHz": 20.3, "highest_NQR_line_MHz": 4.06}, "Ti2": {"Vzz_1e21_V_per_m2": 1.43, "asymmetry": 0.84, "isotope": "49Ti", "quadrupole_coupling_size_MHz": 8.53, "highest_NQR_line_MHz": 1.69}, "Mn": {"Vzz_1e21_V_per_m2": 7.15, "asymmetry": 0.01, "isotope": "55Mn", "quadrupole_coupling_size_MHz": 57.0, "highest_NQR_line_MHz": 17.1}, "In": {"Vzz_1e21_V_per_m2": 17.1, "asymmetry": 0.05, "Vzz_axis": "along c (towards a neighbouring In)", "isotope": "115In", "quadrupole_coupling_size_MHz": 318, "highest_NQR_line_MHz": 53.1}}}, "ground_state": {"method": "r²SCAN", "program": "dft", "energy_above_hull_meV_per_atom": 55, "magnetic_order": "antiferromagnetic"}, "notes_on_the_results": {"notes": ["By Löwdin's projections, In's p orbital along the axis of Vzz holds 0.76 electrons, and the two across it 1.04 each on average. These counts move charge from anions to cations, so they compare only between sites with like neighbours, and to about 0.03 electron. In our tests such counts followed large changes of a gradient, but not always those of about 10%.", "At Ti1, Ti2 and Mn, a coarser mesh of k-points may change the gradient by up to a quarter, or by 0.04 × 10²¹ V/m² where it is small.", "The gradients are those of the magnetic state, whose order, uneven filling of the orbitals or slight distortion can give a site a gradient or an asymmetry that the structure's symmetry forbids. Where it makes a site's atoms differ, the largest is given. Vzz runs from +3.03 to +3.41 at Ti1 and from −1.12 to +1.43 at Ti2. An NQR line leaves out the hyperfine field of that order, which would split it.", "Where the asymmetry is near 1, Vzz's sign and axis say little.", "The remaining notes are on the crystal's structure and ground state.", "In its magnetic order, a distortion strains the crystal by up to 0.3% and shifts atoms by up to 0.02 Å, which is averaged out in the structure that is given."]}, "run_times": {"this_property": ["r²SCAN single point with electric field gradients, 2 runs (18 atoms, spin-polarised): 1.7 min (300 k-points) and 2.5 min (600 k-points) on 16 vCPUs (AMD EPYC).", "r²SCAN single point (18 atoms, 300 k-points, spin-polarised): 1.9 min on 16 vCPUs (AMD EPYC).", "Together these used 98 vCPU-minutes."]}}